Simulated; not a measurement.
{"formula": "La4O4Se3", "space_group": "Amm2", "property": "lattice thermal conductivity", "of": {"temperature_K": 300}, "method": {"name": "the phonons' Boltzmann equation with three-phonon, four-phonon and isotope scattering, and wave-like tunnelling between branches, on forces from r²SCAN", "program": "The DFT code, phono3py 4.13 and FourPhonon 1.3, with our own scripts for the force constants", "known_error": "In our test of r²SCAN near 300 K on 44 crystals that are bonded in three dimensions, it lay typically 13% above single crystals' measured values and 50% above polycrystals', and one in ten was off by a factor of 2."}, "notes": ["The conductivity is a mean over directions, for the perfect lattice as it is at 0 K, whether or not that survives to this temperature.", "The force constants were fitted to the forces in 128 randomly displaced supercells, with Born charges found by perturbation theory with r²SCAN.", "The strongest bonds set the cubic forces' share, which says little of a loosely held atom.", "The carriers' medians are weighted by the heat that each mode carries, and that of the free path needn't be the product of the other two. These medians follow whichever modes still carry the heat, so more scattering can raise them.", "The carriers' speed along a direction is only its part that way, and the figures that name no direction are of the mean.", "Branches are counted from the lowest at each wavevector.", "The phonons' mesh has 910 wavevectors, and a listed mode's share of the heat is that of all its equivalent wavevectors together. The modes nearest Γ also stand for the longer waves that the mesh misses, so their shares, and those of the lowest frequencies, depend on the mesh.", "Tunnelling between branches is in the conductivity, and is left out of the shares of the heat and of the medians.", "The grains' walls are taken to scatter every phonon. The values by axis within one grain have the bulk crystal's tunnelling.", "An element's sites are numbered in the order in which the structure lists them.", "Wavevectors q are in the reciprocal axes of the conventional cell.", "The remaining notes are on the crystal's structure and ground state.", "The gap in r²SCAN is typically 20 to 30% too narrow, by our tests."], "values": {"conductivity_W_per_m_K": 4.4, "conductivity_by_axis_W_per_m_K": {"a": 4.6, "b": 5.9, "c": 2.8}, "isotopically_pure_conductivity_W_per_m_K": 4.5, "conductivity_in_100_nm_grains_W_per_m_K": 3.2, "conductivity_by_axis_within_one_100_nm_grain_W_per_m_K": {"a": 3.4, "b": 4.5, "c": 1.6}, "frequency_below_which_heat_is_carried_in_100_nm_grains_cm-1": {"50%": 67, "90%": 316}, "percent_of_heat_by_the_lowest_three_branches_in_100_nm_grains": 53, "lattice_thermal_diffusivity_mm2_per_s": 2.5, "isochoric_heat_capacity_MJ_per_m3_K": 1.76, "heat_carriers": {"median_free_path_nm": 25, "median_speed_km_per_s": 2.3, "median_lifetime_ps": 11, "percent_of_heat_capacity_that_carries_half_the_heat": 1.8}, "heat_carriers_along_the_best_direction": {"median_speed_km_per_s": 1.7, "median_lifetime_ps": 8.1, "percent_of_heat_capacity_that_carries_half_the_heat": 2.3}, "heat_carriers_along_the_worst_direction": {"median_speed_km_per_s": 1.9, "median_lifetime_ps": 24, "percent_of_heat_capacity_that_carries_half_the_heat": 0.26}, "frequency_below_which_heat_is_carried_cm-1": {"50%": 50, "90%": 173}, "percent_of_heat_by_frequency_cm-1": {"0 to 50": 50, "50 to 100": 32, "100 to 150": 7, "150 to 200": 2, "200 to 250": 0, "250 to 300": 1, "300 to 350": 4, "over 350": 4}, "percent_of_heat_by_branch": {"1": 21, "2": 24, "3": 20, "4": 8, "5": 4, "6": 3, "7 to 33": 20}, "modes_that_carry_the_most_heat": [{"branch": 3, "at": "q = (0, 0, 1/5)", "equivalent_wavevectors": 2, "frequency_cm-1": 22, "speed_km_per_s": 4.3, "lifetime_ps": 110, "percent_of_heat": 3.1}, {"branch": 3, "at": "q = (0, 1/13, 0)", "equivalent_wavevectors": 2, "frequency_cm-1": 33, "speed_km_per_s": 5.1, "lifetime_ps": 59, "percent_of_heat": 3.0}, {"branch": 3, "at": "q = (1/7, 0, 0)", "equivalent_wavevectors": 2, "frequency_cm-1": 26, "speed_km_per_s": 4.5, "lifetime_ps": 53, "percent_of_heat": 1.8}, {"branch": 3, "at": "q = (1/7, 0, 1/5)", "equivalent_wavevectors": 4, "frequency_cm-1": 31, "speed_km_per_s": 4.0, "lifetime_ps": 38, "percent_of_heat": 1.7}, {"branch": 2, "at": "q = (0, 1/13, 1/5)", "equivalent_wavevectors": 4, "frequency_cm-1": 20, "speed_km_per_s": 2.5, "lifetime_ps": 84, "percent_of_heat": 1.6}, {"branch": 2, "at": "q = (1/7, 0, 0)", "equivalent_wavevectors": 2, "frequency_cm-1": 15, "speed_km_per_s": 2.7, "lifetime_ps": 120, "percent_of_heat": 1.5}, {"branch": 2, "at": "q = (1/7, 1/13, 0)", "equivalent_wavevectors": 4, "frequency_cm-1": 24, "speed_km_per_s": 2.7, "lifetime_ps": 63, "percent_of_heat": 1.5}, {"branch": 1, "at": "q = (1/7, 1/13, 1/5)", "equivalent_wavevectors": 8, "frequency_cm-1": 22, "speed_km_per_s": 2.3, "lifetime_ps": 49, "percent_of_heat": 1.4}], "heat_capacity_weighted_anharmonic_linewidth_percent_of_frequency": 1.8, "cubic_forces_at_classical_thermal_displacements_percent_of_harmonic": 16, "four_phonon_percent_of_heat_carrying_phonons_scattering": 6, "tunnelling_percent_of_conductivity": 5}, "structure": {"cell": {"a": 8.57, "b": 4.107, "c": 13.242}, "sites": [["La", "2a", 0, 0, 0], ["La", "2b", 0.5, 0, 0.0174], ["La", "4c", 0.2368, 0, 0.6844], ["O", "2a", 0, 0, 0.5864], ["O", "2b", 0.5, 0, 0.6148], ["O", "4c", 0.2439, 0, 0.0892], ["Se", "2a", 0, 0, 0.3105], ["Se", "4c", 0.3549, 0, 0.3568]], "relaxed_in": "r²SCAN", "starting_structure": "a measured one from the Crystallography Open Database"}, "ground_state": {"method": "r²SCAN", "program": "dft", "energy_above_hull_meV_per_atom": 0, "magnetic_order": "none"}, "notes_on_the_results": {"notes": ["The conductivity would be 7% higher without four-phonon scattering, and 1% lower in the relaxation-time approximation.", "Our own correction for the longest sound waves, which phono3py's mesh samples poorly, gives 9% of the conductivity.", "Tunnelling isn't calculated again for the mean values without four-phonon scattering, with one isotope of each element and in grains, but is held at 0.21 W/(m K).", "By the fitted force constants, the lowest optical mode at Γ is 41 cm⁻¹, moving the atoms mostly along a, with 70% of its kinetic energy on Se (51% on Se2 and 19% on Se1) and 26% on La (15% on La1); and the lowest mode of the waves that double the cell, at the zone-boundary point q = (0, 0, 1), is 28 cm⁻¹, moving the atoms mostly along a, with 64% of its kinetic energy on La (32% on La3 and 24% on La1) and 28% on Se (20% on Se2). Under 40 cm⁻¹ the fit can be off by tens of cm⁻¹, and can hide a weak instability.", "A separate calculation of its harmonic spectrum, by frozen waves, found no imaginary mode at its own wavevectors."]}, "run_times": {"this_property": ["Drawing of randomly displaced supercells: 1 s on 4 vCPUs (Intel Xeon).", "r²SCAN single point, 130 runs: from 16 s (33 atoms, 24 k-points) to 73 s (55 atoms, 24 k-points) on 16 vCPUs (AMD EPYC), summing to 79 min.", "r²SCAN single point, 2 runs (33 atoms, 2×2×2 k-mesh): 22 to 23 s each on 4 vCPUs (AMD EPYC).", "r²SCAN DFPT permittivity and Born charges with their ground state (11 atoms, 80 k-points, 605-point k-mesh for the density and further k-points of its own for the field's response): 2.2 min on 16 vCPUs (AMD EPYC).", "phono3py and FourPhonon, phonon Boltzmann transport with three-phonon scattering and randomly sampled four-phonon processes, after a fit of force constants to given forces (11 atoms, 910 three-phonon q-points): 3.5 min on 16 vCPUs (Intel Xeon).", "Together these used 23 vCPU-hours."]}}